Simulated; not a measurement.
{"formula": "CuFeO2", "space_group": "R-3m", "property": "relaxed structure and formation energy", "method": {"name": "r²SCAN+U (U = 2.5 eV on Fe)", "program": "dft", "known_error": "On oxides and halides with a U in our tests, it missed measured formation enthalpies by 0.03 eV per atom and volumes by 1% on average. Its competing phases and elements may have used any of our builds. Put on one zero, their energies agreed within 0.13 meV per atom in nine of ten, but about one magnetic run in fifty ended in another state."}, "notes": ["A learned potential took the relaxation's first steps, and DFT finished it. No distortion of lower symmetry was looked for, except any that an order of spins or orbitals brings, so the crystal may be unstable against one.", "The hull is built from a list of measured and predicted phases of these elements, in the same method. Most of those were relaxed by a learned potential and then loosely by DFT, which in a few left the potential's cell as it was.", "The energies of the metals with a U, and of O₂, F₂ and Cl₂, each have a shift that is fitted to measured formation enthalpies.", "The formation energy is relative to fcc Cu, Fe's fitted energy and O₂'s fitted energy.", "r²SCAN binds monovalent Cu in oxides too weakly against divalent Cu and the metal, by about 0.1 eV for each Cu atom in our test against measurement. So it makes Cu₂O unstable against CuO and Cu, though the real one is stable.", "Its gap is called direct or indirect in the zone of the magnetic cell, which is 4 times as large as the crystal's primitive cell and folds its bands.", "In our tests on oxides, the gap in r²SCAN with a U missed measured ones by 0.5 eV on average, and was about as often too wide as too narrow.", "r²SCAN+U can choose the wrong magnetic order, or give one to a crystal that really has none."], "caution": "Some of these results are doubtful; see the notes after them.", "values": {"formation_energy_eV_per_atom": -1.264, "energy_above_hull_meV_per_atom": 12, "band_gap_eV": 0.93, "gap_is_direct": false, "least_direct_gap_eV": 1.04, "density_g_per_cm3": 5.5, "volume_Å3_per_atom": 11.42, "magnetic_order": "antiferromagnetic", "kind_of_order_is_decided_in_this_method": true, "net_moment_μB_per_formula_unit": 0.0, "dimensions_of_bonding": 3, "is_polar": false, "nearest_neighbours_Å": {"Cu–O": 1.83, "Fe–O": 2.03}, "neighbours": {"Cu": "2 O at 1.83 Å (180° apart)", "Fe": "6 O at 2.03 Å [FeO₆ octahedron, angles 83 to 97°]", "O": "1 Cu at 1.83 Å and 3 Fe at 2.03 Å"}, "shortest_distances_of_other_pairs_Å": {"Cu–Cu": 3.04, "Fe–Fe": 3.04, "Cu–Fe": 3.35}, "lowest_mixture_of_other_formulas": [{"formula": "Fe2O3", "space_group": "R-3c", "share_of_atoms": 0.625, "formation_energy_eV_per_atom": -1.703, "structure_is_from": "the Materials Project"}, {"formula": "CuO", "space_group": "C2/c", "share_of_atoms": 0.25, "formation_energy_eV_per_atom": -0.845, "structure_is_from": "the Materials Project"}, {"formula": "Cu", "share_of_atoms": 0.125}], "energy_above_that_mixture_meV_per_atom": 12}, "measured": ["Measured at an unlisted temperature: a = 3.035 Å and c = 17.166 Å (Solid State Sciences 5, 1239, 2003; COD 1533117). The relaxed volume is 0.1% larger. In the measured cell, the relaxed fractional coordinates put every atom within 0.05 Å of its measured place.", "The measured enthalpy of formation is −1.329 eV per atom, at room temperature, taken here to be of the form with space group R-3m (quoted by Friedrich et al., arXiv:1811.08952, 2018).", "The measured optical gap is 1.47 eV, at an unstated temperature, taken here to be of the form with space group R-3m (quoted by Jin and Chumanov, RSC Advances, 2016).", "The measured magnetic order of its Fe atoms is antiferromagnetic, collinear, with four sublattices, by neutron diffraction, on a single crystal, at low temperature (Petrenko et al., Physical Review B, 2000).", "The measured ordered moment of its Fe atoms is 4.4 μB, by neutron diffraction (quoted by Daou et al., arXiv:1711.07202, 2017).", "The measured Néel temperature of its Fe atoms is 14.2 K, to an incommensurate order that lasts down to 11.1 K, by magnetisation and neutron diffraction, on a single crystal (Petrenko et al., arXiv:cond-mat/0007161, 2000).", "The measured direction of the moments is along c (quoted by Chakraborty and Dasgupta, arXiv:1801.00093, 2018).", "The measured bulk modulus is 148 GPa, by x-ray diffraction under pressure (quoted by Garg et al., arXiv:1409.3333, 2014).", "The measured highest Raman-active phonon that isn't an LO mode is 692 cm⁻¹, by Raman scattering, on a single crystal (Salke et al., Vibrational Spectroscopy, 2015).", "The measured isomer shift of its Fe atoms is 0.37 mm/s, against α-iron, at room temperature, by Mössbauer spectroscopy, on a polycrystal (Siedliska et al., Acta Physica Polonica A, 2018).", "The measured quadrupole splitting of its Fe atoms is 0.62 mm/s, at room temperature, by Mössbauer spectroscopy, on a polycrystal (Siedliska et al., Acta Physica Polonica A, 2018).", "A measured enthalpy of formation is usually for about 298 K, and from the elements in their standard states. It includes zero-point motion and the heat that the compound and its elements take up from 0 K, which a calculated formation energy leaves out.", "A real order can be non-collinear, or repeat over a longer distance than any of the few arrangements that are calculated.", "An ordered moment that is measured by neutrons includes the orbital part, and in an antiferromagnet is lowered by zero-point fluctuations of the spins, while a calculated one is the spin within a sphere.", "Measured: band gap 1.15 eV (optical).", "Measured: band gap 1.5 eV (delafossite, indirect, approximate).", "Measured: density 5.52 g/cm³ (delafossite, calculated from cell of artificial material, X-ray density).", "Measured: density 5.52 g/cm³ (delafossite, synthetic).", "Measured: density 5.41 g/cm³ (delafossite, natural mineral).", "Measured: formation enthalpy -512.9 kJ/mol, or -1.329 eV/atom (298 K).", "Measured: formation enthalpy -127.3 kcal/mol (single crystal, 298 K).", "Measured: formation enthalpy -512.9 kJ/mol (298 K).", "Measured: saturation moment per atom 1.25 μB (delafossite, rhombohedral, powder, in a saturating field, 8 K, pulsed-field magnetization).", "Measured: volume 11.41 Å³/atom (diffraction)."], "structure": {"cell": {"a": 3.04, "c": 17.134}, "sites": [["Cu", "3a", 0, 0, 0], ["Fe", "3b", 0, 0, 0.5], ["O", "6c", 0, 0, 0.1066]], "relaxed_in": "r²SCAN+U (U = 2.5 eV on Fe)", "before_relaxation": {"source": "a guess, made by putting other elements into another crystal's structure, and relaxing or resizing it with learned potentials", "space_group": "C2/m", "cell": {"a": 5.245, "b": 3.041, "c": 5.891, "beta": 105.24}, "sites": [["Cu", "2a", 0, 0, 0], ["Fe", "2d", 0, 0.5, 0.5], ["O", "4i", 0.1124, 0, 0.3192]]}}, "notes_on_the_results": {"notes": ["The crystal's relaxation began in space group C2/m with 4 atoms in the primitive cell, and ended within 0.03 Å of the higher symmetry of space group R-3m.", "Through its 6 O, Fe shares edges with 6 Fe. That count leaves out Cu.", "Another structure of this formula, a measured one (COD 2020230) in space group P6_3/mmc, is level with the crystal, and has nearly the same volume.", "In its magnetic order, a distortion strains the crystal by up to 0.2%, which is averaged out in the structure that is given.", "Occupations of the d shells' natural orbitals, out of 1 for each spin, with U = 2.5 eV on Fe: Fe, majority 1.00 × 3, 0.99 × 2 and minority 0.28, 0.27, 0.09 × 2, 0.07."]}, "run_times": {"relaxation_and_ground_state": ["The learned potential PET-OMat, first guess at the structure, which DFT may not use (4 atoms): 8 s on 4 vCPUs (Intel Xeon).", "r²SCAN+U single point, 7 runs (spin-polarised): from 5 s (4 atoms, 200 k-points) to 11 s (4 atoms, 864 k-points) on 4 vCPUs (AMD EPYC), summing to 51 s.", "r²SCAN+U single point, 8 runs (16 atoms, spin-polarised): from 5 s (64 k-points, light settings) to 31 s (240 k-points) on 16 vCPUs, summing to 1.9 min.", "r²SCAN+U relaxation, 2 runs (4 atoms, 400 k-points, spin-polarised): 13 s (6 steps) and 18 s (8 steps) on 4 vCPUs (AMD EPYC).", "r²SCAN+U relaxation, 9 runs (spin-polarised): from 6 s (4 atoms, 864 k-points, 2 steps) to 30 s (16 atoms, 112 k-points, 6 steps) on 16 vCPUs, summing to 2.4 min.", "r²SCAN+U search for the lowest filling of the orbitals (4 atoms, 64 k-points, spin-polarised, light settings): 10 s on 4 vCPUs (AMD EPYC).", "r²SCAN+U single point (4 atoms, 256 k-points, light settings): 4 s on 4 vCPUs (AMD EPYC).", "r²SCAN+U single point with band energies, 3 runs (16 atoms, 240 k-points, spin-polarised): from 42 s (bands at 44 k-points) to 53 s (bands at 205 k-points) on 16 vCPUs (Intel Xeon), summing to 2.3 min.", "Together these used 1.9 vCPU-hours."]}}